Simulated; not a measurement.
{"formula": "Nb2PtSe4S2", "space_group": "C2/m", "property": "relaxed structure and formation energy", "method": {"name": "r²SCAN+rVV10", "program": "dft", "known_error": "On layered crystals in our tests, it missed measured formation enthalpies by 0.08 eV per atom and volumes by 1.9% on average. Its competing phases and elements may have used any of our builds. Put on one zero, their energies agreed within 0.13 meV per atom in nine of ten, but about one magnetic run in fifty ended in another state."}, "notes": ["A learned potential took the relaxation's first steps, and DFT finished it. No distortion of lower symmetry was looked for, except any that an order of spins or orbitals brings, so the crystal may be unstable against one.", "The values with spin–orbit coupling rest on a further run, with no atom moved. All the others leave it out.", "The hull is built from a list of measured and predicted phases of these elements, in the same method. Most of those were relaxed by a learned potential and then loosely by DFT, which in a few left the potential's cell as it was.", "In our tests the cohesive energies of 22 transition metals missed by 0.4 eV per atom on average, and a compound carries its elements' errors in proportion.", "The states at the Fermi level are averaged over about 0.1 eV.", "A label such as Se1 counts that element's sites, in the structure's order.", "The formation energy is relative to fcc Pt, bcc Nb, trigonal Se and orthorhombic S₈.", "Our list of phases has no other structure of this formula, so none was compared."], "values": {"formation_energy_eV_per_atom": -0.878, "energy_above_hull_meV_per_atom": 21, "cohesive_energy_eV_per_atom": 4.95, "band_gap_eV": 0.0, "states_at_fermi_level_per_eV_per_atom": 0.14, "unenhanced_sommerfeld_coefficient_mJ_per_K2_per_mol_of_atoms": 0.34, "density_g_per_cm3": 6.63, "volume_Å3_per_atom": 21.16, "magnetic_order": "none", "formation_energy_with_spin_orbit_eV_per_atom": -0.872, "band_gap_with_spin_orbit_eV": 0.0, "states_at_fermi_level_with_spin_orbit_per_eV_per_atom": 0.15, "dimensions_of_bonding": 2, "is_polar": false, "nearest_neighbours_Å": {"Pt–S": 2.33, "Pt–Se": 2.46, "Nb–S": 2.48, "Nb–Se": 2.62}, "neighbours": {"Pt": "2 S at 2.33 Å, 2 Se at 2.46 Å and 4 Nb at 3.24 Å [PtS₂Se₂ square, angles 86 to 94°]", "Nb": "2 S at 2.48 Å, 5 Se (2 at 2.62, 2 at 2.63 and 1 at 2.74 Å) and 2 Pt at 3.24 Å", "Se1": "1 Pt at 2.46 Å and 2 Nb at 2.62 Å", "Se2": "3 Nb (2 at 2.63 and 1 at 2.74 Å)", "S": "1 Pt at 2.33 Å and 2 Nb at 2.48 Å"}, "shortest_distances_of_other_pairs_Å": {"Pt–Pt": 3.34, "Nb–Nb": 3.34}, "lowest_mixture_of_other_formulas": [{"formula": "Nb3S5", "space_group": "P1", "share_of_atoms": 0.356, "formation_energy_eV_per_atom": -1.335, "structure_is_from": "the Materials Project"}, {"formula": "PtSe2", "space_group": "P-3m1", "share_of_atoms": 0.311, "formation_energy_eV_per_atom": -0.443, "structure_is_from": "the Materials Project"}, {"formula": "PtNb8Se20", "space_group": "C2/m", "share_of_atoms": 0.215, "formation_energy_eV_per_atom": -0.894, "structure_is_from": "the Materials Project"}, {"formula": "NbSe3", "space_group": "P2_1/m", "share_of_atoms": 0.118, "formation_energy_eV_per_atom": -0.801, "structure_is_from": "the Materials Project"}], "energy_above_that_mixture_meV_per_atom": 21}, "structure": {"cell": {"a": 12.395, "b": 3.343, "c": 10.158, "beta": 115.15}, "sites": [["Pt", "2a", 0, 0, 0], ["Nb", "4i", 0.325, 0, 0.7161], ["Se", "4i", 0.0005, 0, 0.2422], ["Se", "4i", 0.3394, 0, 0.4541], ["S", "4i", 0.2068, 0, 0.1236]], "relaxed_in": "r²SCAN+rVV10", "before_relaxation": {"source": "a calculated one from the Open Quantum Materials Database", "space_group": "C2/m", "cell": {"a": 13.283, "b": 3.363, "c": 10.673, "beta": 119.11}, "sites": [["Pt", "2a", 0, 0, 0], ["Nb", "4i", 0.3265, 0, 0.7142], ["Se", "4i", 0.0048, 0, 0.2354], ["Se", "4i", 0.3359, 0, 0.4611], ["S", "4i", 0.2023, 0, 0.1337]]}}, "notes_on_the_results": {"notes": ["Through its 2 Se and 2 S, Pt shares edges with 4 Nb. Through its 5 Se and 2 S, Nb shares faces with 2 Nb, and edges with 2 Pt and 2 Nb.", "The strongest bonds, judged by their lengths, form layers, and the shortest contact between those is S–S at 3.54 Å.", "No lower state came from starting with parallel spins.", "It has no gap, as the valence and conduction bands overlap, by at least 0.67 eV.", "With spin–orbit coupling it has no gap, as the valence and conduction bands overlap by at least 0.68 eV. Without it there is none, as they overlap by at least 0.67 eV. The two overlaps come from different k-points, so a change in them needn't all be the coupling's."]}, "run_times": {"relaxation_and_ground_state": ["The learned potential PET-MAD, first guess at the structure, which DFT may not use (9 atoms): 12 s on 4 vCPUs (AMD EPYC).", "r²SCAN+rVV10 single point, 2 runs (9 atoms): 12 s (225 k-points, light settings) and 16 s (54 k-points, spin-polarised) on 4 vCPUs (AMD EPYC).", "r²SCAN+rVV10 single point, 2 runs (9 atoms, 225 k-points, spin-polarised, light settings): 8 to 11 s each on 16 vCPUs (AMD EPYC).", "r²SCAN+rVV10 relaxation, 3 runs (9 atoms): from 9 s (225 k-points, 2 steps) to 18 s (225 k-points, 8 steps) on 16 vCPUs (AMD EPYC), summing to 44 s.", "r²SCAN+rVV10 single point with band energies, 4 runs (9 atoms, 288 k-points): from 9 s (bands at 26 k-points) to 28 s (bands at 1,103 k-points) on 16 vCPUs (AMD EPYC), summing to 63 s.", "r²SCAN+rVV10 single point with density of states (9 atoms, 108 k-points, 864-point k-mesh for the density of states): 12 s on 16 vCPUs (AMD EPYC).", "r²SCAN+rVV10+SOC single point with density of states (9 atoms, 108 k-points, 864-point k-mesh for the density of states): 20 s on 16 vCPUs (AMD EPYC).", "r²SCAN+rVV10+SOC single point with band energies (9 atoms, 108 k-points, bands at 14 k-points): 15 s on 16 vCPUs (AMD EPYC).", "Together these used 49 vCPU-minutes."]}}